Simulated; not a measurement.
{"formula": "Sr2MgIn2", "space_group": "C2/m", "property": "electric field gradients and quadrupole couplings", "method": {"name": "r²SCAN", "program": "dft", "known_error": "In our tests on 74 crystals, 83 quadrupole couplings of various elements lay typically 10% from the measured ones, and within 25% four times in five, though small ones can be far off."}, "notes": ["The gradients are for atoms at rest. Vzz is the tensor's principal value of largest size. A coupling is the size of eQVzz/h, for the isotope's tabulated quadrupole moment Q (Stone, IAEA, INDC(NDS)-0833, 2021). A site's number counts its element's sites in the structure's order.", "Spin–orbit coupling is left out, which can move the gradients at and beside In. In our tests it moved some heavy elements' by next to nothing, and Bi's in Bi₂Se₃ by over half."], "caution": "Some of these results are doubtful; see the notes after them.", "values": {"sites": {"Sr1": {"Vzz_1e21_V_per_m2": 4.06, "asymmetry": 0.16, "isotope": "87Sr", "quadrupole_coupling_size_MHz": 29.9, "highest_NQR_line_MHz": 4.98}, "Sr2": {"Vzz_1e21_V_per_m2": -2.6, "asymmetry": 0.8, "isotope": "87Sr", "quadrupole_coupling_size_MHz": 19.2, "highest_NQR_line_MHz": 3.03}, "Mg": {"Vzz_1e21_V_per_m2": 0.64, "asymmetry": 0.49, "isotope": "25Mg", "quadrupole_coupling_size_MHz": 3.07, "highest_NQR_line_MHz": 0.882}, "In1": {"Vzz_1e21_V_per_m2": -6.65, "asymmetry": 0.94, "Vzz_axis": "along b", "isotope": "115In", "quadrupole_coupling_size_MHz": 124, "highest_NQR_line_MHz": 19.1}, "In2": {"Vzz_1e21_V_per_m2": -1.89, "asymmetry": 0.73, "Vzz_axis": "at 36° to its shortest bond (to In)", "isotope": "115In", "quadrupole_coupling_size_MHz": 35.3, "highest_NQR_line_MHz": 5.62}}}, "structure": {"cell": {"a": 12.416, "b": 4.985, "c": 12.114, "beta": 118.26}, "sites": [["Sr", "4i", 0.0036, 0, 0.3284], ["Sr", "4i", 0.1867, 0, 0.1051], ["Mg", "4i", 0.2775, 0, 0.6339], ["In", "4i", 0.3643, 0, 0.4328], ["In", "4i", 0.4844, 0, 0.1157]], "relaxed_in": "r²SCAN", "starting_structure": "a calculated one from the Alexandria database"}, "ground_state": {"method": "r²SCAN", "program": "dft", "energy_above_hull_meV_per_atom": 28, "magnetic_order": "none"}, "notes_on_the_results": {"notes": ["At In2, a coarser mesh of k-points changes the gradient by 9%.", "By Löwdin's projections, In1's p orbital along the axis of Vzz holds 1.05 electrons, and the two across it 0.89 each on average; In2's p orbital along the axis of Vzz holds 0.86 electrons, and the two across it 0.87 each on average. These counts move charge from anions to cations, so they compare only between sites with like neighbours, and to about 0.03 electron. In our tests an imbalance of under 0.2 electron followed the gradient poorly.", "At Sr1, Sr2 and Mg, a coarser mesh of k-points may change the gradient by up to a quarter, or by 0.04 × 10²¹ V/m² where it is small.", "Where the asymmetry is near 1, Vzz's sign and axis say little."]}, "run_times": {"this_property": ["r²SCAN single point with electric field gradients, 2 runs (10 atoms): 19 s (540 k-points) and 34 s (1,200 k-points) on 16 vCPUs (AMD EPYC).", "r²SCAN single point (10 atoms, 288 k-points): 17 s on 16 vCPUs (AMD EPYC).", "Together these used 19 vCPU-minutes."]}}